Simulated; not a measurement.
{"step": "N2H4* → NH2NH* + H*", "covered_by": "O*, 12 in the cell, or 11.8 a nm²", "face": "Ru(0001)", "about": "Part of a network of reactions for the thermal atomic layer deposition of Ru on itself. The slab was cut from the crystal at rev-vdW-DF2's lattice (a = 2.711, c = 4.276 Å), and is 6.4 Å thick, with its lowest 50% of atoms held. In rev-vdW-DF2's tests of this slab with Cl, CO and an adatom, a finer k-mesh than the energies' moved an energy of adsorption by up to 0.01 eV (0.5%), a wider cell (where the site was the same) by 0.01 eV (0.6%), and more held layers by 0.07 eV (3.3%), where the percentages are of those energies' mean size.", "method": "Plane-wave PAW DFT in our DFT code. rev-vdW-DF2 made the structures and vibrations, from starts that learned potentials proposed, and r²SCAN+rVV10, optB88-vdW and RPBE are single points on those structures. optB88-vdW is close kin to rev-vdW-DF2, so their agreement shows little. RPBE has no dispersion, so it binds large fragments too weakly, to the slab and to each other. A star marks what is adsorbed. Energies are electronic, with no zero-point energy unless they say so. PET-MAD ran with D3 dispersion. The slab is Ru64, with its lowest 32 atoms held, in a cell of 1.02 nm² by 22.5 Å, with a dipole correction. Its k-mesh is 2×2 shifted for structures and 3×3 shifted for energies, which are extrapolated from a Gaussian smearing of 0.2 eV. Each energy had a search for lower electronic states. rev-vdW-DF2's also tested for a magnet, and the other methods have spin only where it found one. In a bond or a structure the slab's atoms are marked (s) and the layer's (l), and z is from the slab's highest atom under the layer alone. Atoms count as bonded within 1.22 times the sum of their covalent radii plus 0.1 Å, and hollows of different stacking aren't told apart. Wavenumbers are with the slab held still, so by the reduced mass the stretch of a bond to one of its atoms is too low, by up to about half where that atom is much the lighter. The layer is held still too, so the stretch of a heavy atom's bond to one of its light atoms can be several times too low. The layer's copies are spectators, and whatever the equation names is added to them. Every structure has that same count, which stay whole on the slab but are arranged anew, and its energy is taken against the layer alone, as its own search arranged it, which needn't be the lowest way. What is added can squeeze the spectators into the rest of a small cell, which can cost more than on a wide face at this coverage. Only a metal atom that is added, bare or in a complex, may bond to spectators, and not if one of its ligands is their like. Any other bond to one counts as another species, and so as another step. Whether such a layer would form, or last at a process's temperature, isn't tested here. Each reactant and product is at its lowest found, in a cell of its own with the whole layer.", "the_layer_alone_in_rev-vdW-DF2": {"copies_by_their_bonds": {"O to 3 Ru": 12}}, "search": "The learned potential PET-MAD began 18 scans and 40 guesses with the bonds half made, tried tops in 64 further arrangements of the spectators, and refined the lowest. DFT tried 3 of its lowest paths, and a lower one may exist. Moves between sites, of the spectators too, are taken to be faster than the step.", "known_errors": ["Against 15 barriers of small molecules on Ru, Rh, Ir and NiAl, derived from measurements (three are those of functionals that match molecular beams, one of them RPBE), the mean absolute error was 0.41 eV (46% of the mean size) in rev-vdW-DF2, 0.50 (55%) in r²SCAN+rVV10, 0.35 (39%) in optB88-vdW and 0.16 (18%) in RPBE. On average rev-vdW-DF2 put the 7 from the gas 0.56 eV (77%) too low, the 5 splittings on the surface 0.29 eV (31%) too low and the 3 recombinations 0.28 eV (22%) too high. In rev-vdW-DF2, 29 differences between them of over 0.2 eV (0.87 on average) were 58% off, and 86% had the right sign. So rev-vdW-DF2 missed our pass mark (0.2 eV and 25%, with differences under 50% off and 85% right in sign). RPBE met it. Trends between faces are barely tested. No measured case had a halogen, a precursor or a large ligand, or was on Mo or a silicide.", "That check is of clean faces. Among spectators only two values were checked, water's binding among O on Ru and CO's barrier to burning among O on Rh (with 0.44 of a layer, against the measured 0.5), and the mean absolute error was 0.18 eV (20% of the mean size) in rev-vdW-DF2, 0.33 (37%) in r²SCAN+rVV10, 0.18 (21%) in optB88-vdW and 0.27 (30%) in RPBE. These are too few for a pass.", "A lower arrangement may exist. A fragment that is no step's reactant has seldom had such a start.", "Of 161 random states and tops on covered faces, a search twice as long from another seed found one lower by over 0.1 eV for 29 (18%), by 1.12 eV at most, and only a higher one for 25. It found one for 1 of the 2 that had none.", "In 14 random cases with no spin in the narrower cells, VASP's r²SCAN+rVV10 gave the saddles' heights over their two ends within 0.008 eV of this program's on average (1.0% of their mean size), and 0.04 eV at worst."], "outcome": "The top is a saddle that was converged on DFT's forces, with a negative curvature along its mode. DFT relaxations from its two sides gave the structures before and after it. Those could stop at 0.05 eV/Å, so either may be a shelf and no true minimum.", "top_above_the_reactants_eV": {"covered": {"rev-vdW-DF2": 1.5, "r²SCAN+rVV10": 1.62, "optB88-vdW": 1.58, "RPBE": 1.59, "range": "0.12 eV, 8% of their mean size (0.12 eV without RPBE)"}, "clean": {"rev-vdW-DF2": 0.86, "r²SCAN+rVV10": 0.93, "optB88-vdW": 0.9, "RPBE": 0.92}}, "top_above_the_free_molecule_eV": {"covered": {"rev-vdW-DF2": 0.06, "r²SCAN+rVV10": -0.04, "optB88-vdW": 0.1, "RPBE": 1.0, "range": "1.04 eV, 347% of their mean size (0.14 eV without RPBE)", "signs": "differ"}, "clean": {"rev-vdW-DF2": -0.87, "r²SCAN+rVV10": -0.98, "optB88-vdW": -0.78, "RPBE": 0.13}}, "top_above_the_products_eV": {"covered": {"rev-vdW-DF2": 1.42, "r²SCAN+rVV10": 1.68, "optB88-vdW": 1.35, "RPBE": 1.14, "range": "0.54 eV, 39% of their mean size (0.33 eV without RPBE)"}, "clean": {"rev-vdW-DF2": 1.6, "r²SCAN+rVV10": 1.74, "optB88-vdW": 1.58, "RPBE": 1.53}}, "reaction_energy_eV": {"covered": {"rev-vdW-DF2": 0.09, "r²SCAN+rVV10": -0.06, "optB88-vdW": 0.23, "RPBE": 0.45, "range": "0.51 eV, 246% of their mean size (0.29 eV without RPBE)", "signs": "differ"}, "clean": {"rev-vdW-DF2": -0.74, "r²SCAN+rVV10": -0.81, "optB88-vdW": -0.68, "RPBE": -0.61}}, "rise_of_the_top_from_the_clean_face_eV": {"rev-vdW-DF2": 0.94, "r²SCAN+rVV10": 0.94, "optB88-vdW": 0.87, "RPBE": 0.86, "range": "0.08 eV, 9% of their mean size (0.07 eV without RPBE)", "signs": "agree"}, "rates": {"about": "By transition-state theory, at kT/h over the highest in free energy of the top and the two sides, with no tunnelling, diffusion or count of equivalent paths. Where two fragments meet, a constant is per site, and is to be multiplied by both coverages. The adsorbate's atoms vibrate harmonically on a rigid slab, with imaginary modes and those under 50 cm⁻¹ raised to that, which understates the entropy of what is loosely bound. They leave out the layer's own vibrations and the entropy of its arrangements.", "°C": [200, 300, 400], "forward": {"rev-vdW-DF2_zero_point_change_to_the_top_eV": -0.26, "rev-vdW-DF2_prefactor_over_the_top_at_300_°C_per_s": "8.9e+12", "log10_rate_constant_per_s": {"rev-vdW-DF2": [-0.4, 2.0, 3.7], "r²SCAN+rVV10": [-1.6, 1.0, 2.9], "optB88-vdW": [-1.2, 1.4, 3.2], "RPBE": [-1.3, 1.2, 3.1], "range": [1.2, 1.0, 0.8], "range_without_RPBE": [1.2, 1.0, 0.8]}}, "backward": {"rev-vdW-DF2_zero_point_change_to_the_top_eV": -0.12, "rev-vdW-DF2_prefactor_over_the_top_at_300_°C_per_s": "1.9e+14", "log10_rate_constant_per_s": {"rev-vdW-DF2": [0.3, 2.8, 4.7], "r²SCAN+rVV10": [-2.5, 0.6, 2.7], "optB88-vdW": [1.0, 3.4, 5.1], "RPBE": [3.2, 5.2, 6.7], "range": [5.7, 4.6, 4.0], "range_without_RPBE": [3.5, 2.8, 2.4]}}, "from_the_gas": {"about": "Of an ideal gas that is trapped at every collision, and then either leaves or takes this step, on 15 sites a nm². It assumes a free way to where the path begins, which may be a ready hole in the layer, so the real chance may be orders of magnitude lower.", "collisions_per_site_and_s_at_10_Pa": [14000.0, 13000.0, 12000.0], "log10_chance_per_collision_if_the_way_in_is_free": {"rev-vdW-DF2": [-2.8, -2.8, -2.8], "r²SCAN+rVV10": [-1.7, -1.9, -2.0], "optB88-vdW": [-3.2, -3.1, -3.0], "RPBE": [-12.8, -11.0, -9.8], "range": [11.1, 9.1, 7.8], "range_without_RPBE": [1.5, 1.2, 1.0]}}}, "in_rev-vdW-DF2": {"apart": {"N2H4*": "N to 1 Ru", "H*": "H to 3 Ru", "NH2NH*": "N to 2 Ru; N to 1 Ru"}, "along_the_path": {"before": {"eV_against_the_top_on_the_structures_mesh": -1.33, "parting_N4–H5_Å": 1.03, "bonded": "N to 1 Ru"}, "top": {"eV_against_the_top_on_the_structures_mesh": 0.0, "parting_N4–H5_Å": 1.51, "bonded": "N to 1 Ru; H to 2 Ru"}, "after": {"eV_against_the_top_on_the_structures_mesh": -0.46, "parting_N4–H5_Å": 2.35, "bonded": "N to 1 Ru; H to 3 Ru"}}, "at_the_top": {"bonds_to_the_slab_Å": {"N4–Ru(s)": [2.07], "H5–Ru(s)": [1.9, 1.99]}, "own_bonds_Å": {"N1–H2": 1.02, "N1–H3": 1.02, "N1–N4": 1.36, "N4–H6": 1.03}, "bader_charge_e": 0.14, "bader_charges_e": {"N1": -0.58, "H2": 0.4, "H3": 0.42, "N4": -0.57, "H5": 0.04, "H6": 0.42}, "work_function_eV": {"the_layer_alone": 6.48, "with_it": 5.37}, "wavenumbers_cm-1": "1161i 85 113 206 234 266 434 598 665 843 1036 1176 1199 1411 1590 3326 3345 3461", "to_the_nearest_spectators_Å": ["H6–O(l) 2.32", "H5–O(l) 2.50", "H3–O(l) 2.62"], "structure_Å": "N1 0.00 0.00 2.93; H2 0.60 0.25 3.72; H3 0.20 -0.92 2.54; N4 -0.14 0.96 1.99; H5 1.09 1.39 1.21; H6 -0.36 1.87 2.42; Ru(s) -0.30 0.78 -0.07; Ru(s) 2.41 0.80 -0.01; O(l) -0.26 3.85 1.21; O(l) 2.37 -0.76 1.21; O(l) 1.05 -3.03 1.24"}}, "doubts": ["The barrier to getting through the layer from the gas has no estimate here, and may be what limits this step."], "run_times": ["a search for a fragment's layers with the learned potential PET-MAD (82 atoms): 707 s on 16 vCPUs (AMD EPYC).", "anneals by molecular dynamics, and relaxations with a learned potential, and not DFT (76 atoms): 113 s on one shared H100.", "relaxations with a learned potential, and not DFT (76 atoms): 1 s on one shared H100.", "rev-vdW-DF2 relaxation of a slab in our DFT code, 4 runs (76 atoms): 34 to 38 s each on 16 vCPUs (AMD EPYC).", "rev-vdW-DF2 single point on a slab in our DFT code, with a search for lower electronic states, 3 runs (76 to 82 atoms): 17 to 426 s each on 16 vCPUs (AMD EPYC, Intel Xeon).", "a search for a fragment's poses with the learned potential PET-MAD (70 atoms): 143 s on 16 vCPUs (AMD EPYC).", "a search for a step's saddles with the learned potential PET-MAD, 2 runs (70 to 82 atoms): 811 to 1,416 s each on 16 vCPUs (AMD EPYC, Intel Xeon).", "a search for a fragment's poses among spectators with the learned potential PET-MAD (82 atoms): 179 s on 16 vCPUs (Intel Xeon).", "rev-vdW-DF2 search for a saddle and its ends in our DFT code, with the learned potential PET-MAD choosing the steps (82 atoms): 2,234 s on 16 vCPUs (Intel Xeon).", "r²SCAN+rVV10 single point on a slab in our DFT code, with a search for lower electronic states, 2 runs (76 to 82 atoms): 132 to 471 s each on 16 vCPUs (AMD EPYC, Intel Xeon).", "optB88-vdW single point on a slab in our DFT code, with a search for lower electronic states, 2 runs (76 to 82 atoms): 44 to 50 s each on 16 vCPUs (AMD EPYC).", "RPBE single point on a slab in our DFT code, with a search for lower electronic states, 2 runs (76 to 82 atoms): 33 to 60 s each on 16 vCPUs (AMD EPYC, Intel Xeon).", "rev-vdW-DF2 force constants of an adsorbate by finite differences in our DFT code (82 atoms): 1,733 s on 16 vCPUs (Intel Xeon)."]}